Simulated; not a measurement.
{"formula": "Pt2TiIn", "space_group": "Pmmn", "property": "plasma frequency and Fermi velocity", "method": {"name": "r²SCAN", "program": "The DFT code and BoltzTraP2 26.3.1", "known_error": "In our tests on 28 metals, its plasma frequencies missed the measured ones by 13% in the median and were mostly too high, most of all in the magnets Fe and FeSn, at 1.7 and 2.6 times the measured."}, "notes": ["BoltzTraP2 interpolated the bands from 270 irreducible k-points. The sums over the Fermi surface are at 300 K, without spin–orbit coupling. The plasma frequency is Drude's, unscreened. All electrons are taken to have one mean free path λ, which isn't calculated. Correlations that make electrons heavier are left out."], "values": {"plasma_frequency_eV": 3.57, "rms_fermi_velocity_1e5_m_per_s": 3.43, "resistivity_times_mean_free_path_1e-16_ohm_m2": 14.5, "lowest_plasma_frequency_eV": 3.02, "highest_plasma_frequency_eV": 4.09, "resistivity_times_mean_free_path_along_best_axis_1e-16_ohm_m2": 11.9, "resistivity_times_mean_free_path_along_worst_axis_1e-16_ohm_m2": 19.5}, "structure": {"origin_choice": 2, "cell": {"a": 4.751, "b": 5.7, "c": 4.849}, "sites": [["Pt", "4e", 0.25, 0.5008, 0.1939], ["Ti", "2a", 0.25, 0.25, 0.7088], ["In", "2b", 0.25, 0.75, 0.6934]], "relaxed_in": "r²SCAN", "starting_structure": "a calculated one from the Alexandria database"}, "ground_state": {"method": "r²SCAN", "program": "dft", "energy_above_hull_meV_per_atom": 70, "magnetic_order": "none"}, "notes_on_the_results": {"notes": ["The plasma frequency is 4.09 eV along a, 3.52 along c and 3.02 along b, with a root mean square of 3.57. On their own k-mesh, these sums have 0.68 states per eV and atom at the Fermi level.", "The resistivity times λ is 11.9 × 10⁻¹⁶ Ω m² along a, 13.9 along c and 19.5 along b, with a harmonic mean of 14.5."]}, "run_times": {"this_property": ["r²SCAN single point with band energies (8 atoms, 336 k-points, bands at 108 k-points): 35 s on 4 vCPUs (Intel Xeon).", "r²SCAN single point with band energies, 2 runs (8 atoms, 336 k-points): 9 s (bands at 270 k-points) and 17 s (bands at 320 k-points) on 16 vCPUs (Intel Xeon).", "BoltzTraP2, band interpolation and Boltzmann transport, 2 runs (8 atoms, 6 bands): 4 s (108 irreducible k-points) and 5 s (270 irreducible k-points) on 4 vCPUs (AMD EPYC).", "Together these used 9.9 vCPU-minutes."]}}